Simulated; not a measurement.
{"formula": "Co2Te2BrCl", "space_group": "Pmm2", "property": "one free layer's structure and bands, and the energy to peel it off the crystal", "method": {"name": "r²SCAN+rVV10, with HSE06 for the gap that is marked so", "program": "dft", "known_error": "Layers with moments or a Hubbard U are all but untested against measurement, and in our tests of r²SCAN+rVV10 on others its exfoliation energies lay within the wide scatter of measurements for three crystals and 35% under the one measurement for a fourth, the gaps of 11 monolayers were on average a fifth narrower than tunnelling spectra give on a substrate (which itself narrows them), and the ionisation energies of three dichalcogenides were within 0.15 eV of the usual values on a substrate, so that with the narrow gaps their affinities came out 0.4 to 0.6 eV too large, while wide-gap BN's ionisation energy was 1.5 eV too small. Those tests were all without HSE06."}, "notes": ["The gap is called direct or indirect in the zone of the layer's magnetic cell.", "X lies along the layer's a, and Y along its b.", "Here k is in the reciprocal vectors of the layer's cell.", "The layer is polar, so its ionisation energies and affinities are for its lower face and then its upper one, by the heights in its structure.", "The layer's other figures leave out spin–orbit coupling.", "The free layer keeps the order of spins that it has within the crystal, and no other was tried.", "Without a Hubbard U, r²SCAN can turn an insulating oxide or halide with moments into a metal, so the real layer may have a much wider gap.", "The crystal's spins or orbitals distort it. The bulk structure given here averages that out, but the layer keeps it, and its strain and contacts are counted from the distorted crystal.", "The shortest contact between the crystal's layers is Br–Cl.", "The layer was relaxed with about 14 Å of vacuum between its images, keeping its symmetry, and wasn't tested for distortions or unstable vibrations. Its cell is converged to about 0.3% by its stress, with any steps made between relaxations in fixed cells.", "The space group and the ground state are the bulk crystal's, as are the sizes of the errors in the later notes, though their warnings about the method hold for the layer too.", "The remaining notes are on the crystal's structure and ground state.", "Without a U, r²SCAN+rVV10 can turn an insulating oxide or halide with moments into a metal.", "r²SCAN+rVV10 can give a metal moments that are too large, or that the real one lacks, and can choose the wrong order."], "caution": "Some of these results are doubtful; see the notes after them.", "structure": {"free_layer": {"layer_group_in_its_standard_setting": "pm11", "cell": {"a": 5.14, "b": 7.102, "gamma": 90.0}, "columns": ["element", "x", "y", "height_Å", "moment_within_its_sphere_μB"], "atoms": [["Co", 0.5, 0.3773, -1.059, 0.49], ["Co", 0.5, 0.8773, -1.059, -0.49], ["Co", 0.0, 0.1227, 1.218, 0.49], ["Co", 0.0, 0.6227, 1.218, -0.49], ["Te", 0.0, 0.3735, -0.535, -0.04], ["Te", 0.0, 0.8735, -0.535, 0.04], ["Te", 0.5, 0.1266, 0.694, -0.04], ["Te", 0.5, 0.6266, 0.694, 0.04], ["Br", 0.5, 0.1263, -2.707, 0.02], ["Br", 0.5, 0.6263, -2.707, -0.02], ["Cl", 0.0, 0.3738, 2.707, 0.02], ["Cl", 0.0, 0.8738, 2.707, -0.02]], "relaxed_in": "r²SCAN+rVV10"}, "bulk_crystal": {"cell": {"a": 3.558, "b": 5.152, "c": 7.286}, "sites": [["Co", "1a", 0, 0, 0], ["Co", "1d", 0.5, 0.5, 0.3099], ["Te", "1b", 0, 0.5, 0.0695], ["Te", "1c", 0.5, 0, 0.2407], ["Br", "1b", 0, 0.5, 0.5333], ["Cl", "1c", 0.5, 0, 0.7957]], "relaxed_in": "r²SCAN+rVV10", "starting_structure": "a calculated one, made by putting other elements into a structure from the Materials Project or the Crystallography Open Database and relaxing it with the learned potential PET-OMat"}}, "values": {"exfoliation_energy_meV_per_Å2": 20.1, "exfoliation_energy_meV_per_atom": 61, "layer_band_gap_eV": 0.09, "layer_gap_is_direct": null, "layer_least_direct_gap_eV": 0.1, "layer_least_direct_gap_at": "a point 0.4 of the way from Γ to Y", "layer_band_gap_hse06_eV": 0.0, "layer_band_gap_with_spin_orbit_eV": 0.08, "layer_ionisation_energy_eV": [6.1, 6.48], "layer_electron_affinity_eV": [6.01, 6.39], "layer_step_in_vacuum_level_eV": 0.38, "layer_magnetic_order": "antiferromagnetic", "layer_thickness_between_outermost_nuclei_Å": 5.41, "layer_strain_when_freed_percent": -0.2, "layer_spacing_in_the_crystal_Å": 7.29, "shortest_contact_between_layers_Å": 3.67}, "ground_state": {"method": "r²SCAN+rVV10", "program": "dft", "energy_above_hull_meV_per_atom": 154, "magnetic_order": "antiferromagnetic"}, "notes_on_the_results": {"notes": ["The layer's gap comes out indirect, with its valence top at a point near k = (0.03, 0.24) and its conduction bottom at a point 0.3 of the way from Γ to Y, but by under 0.1 eV, too little for the method to settle.", "In HSE06, by the DFT code, at the same positions and without spin–orbit coupling or a dipole correction, the layer's gap is zero. The crystal's gap in HSE06 is zero.", "In the DFT code's r²SCAN+rVV10, with no dipole correction, the layer's gap is 0.08 eV with spin–orbit coupling and 0.09 eV without. The gaps alone don't show whether it has inverted the bands. The run with the coupling was started with the spins along the layer's normal.", "The cell given is the layer's magnetic one, with 2 times the area of its chemical cell.", "The remaining notes are on the crystal's structure and ground state.", "The crystal's relaxation moved far from the starting structure.", "In its magnetic order, a distortion shifts atoms by up to 0.01 Å, which is averaged out in the structure that is given."]}, "run_times": {"this_property": ["r²SCAN+rVV10 single point, 5 runs (12 atoms, spin-polarised): from 49 s (88 k-points, cell with vacuum) to 3.2 min (792 k-points) on 16 vCPUs (Intel Xeon), summing to 9.8 min.", "r²SCAN+rVV10 relaxation in a fixed cell, 4 runs (12 atoms, 88 k-points, spin-polarised, cell with vacuum): from 54 s to 85 s (both of those: 5 steps) on 16 vCPUs (Intel Xeon), summing to 4.8 min.", "r²SCAN+rVV10 single point with band energies, 7 runs (12 atoms, spin-polarised, cell with vacuum): from 43 s (40 k-points, bands at 16 k-points) to 2.0 min (88 k-points, bands at 134 k-points) on 16 vCPUs (Intel Xeon), summing to 11 min.", "HSE06 single point with band energies, 3 runs (12 atoms, spin-polarised): from 90 s (64 k-points, bands at 6 k-points) to 2.3 min (12 k-points, bands at 5 k-points, cell with vacuum) on 32 vCPUs (Intel Xeon), summing to 5.7 min.", "HSE06 single point with band energies (12 atoms, 64 k-points, bands at 6 k-points, spin-polarised): 3.1 min on 16 vCPUs (Intel Xeon).", "PBEsol+U single point, 4 runs (12 atoms, spin-polarised): from 14 s (12 k-points) to 22 s (6 k-points, cell with vacuum) on 4 vCPUs (Intel Xeon), summing to 72 s.", "PBEsol+U search for the lowest filling of the orbitals, 2 runs (12 atoms, spin-polarised, light settings): 83 s (12 k-points) and 85 s (6 k-points, cell with vacuum) on 4 vCPUs (Intel Xeon).", "r²SCAN+rVV10+SOC single point with band energies, 2 runs (12 atoms, 40 k-points, cell with vacuum): 94 s (bands at 16 k-points) and 1.8 min (with a search for the band edges over many further k-points) on 16 vCPUs (Intel Xeon).", "Together these used 12 vCPU-hours."]}}